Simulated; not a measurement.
{"formula": "LiMg2AlS4", "space_group": "Pmn2_1", "property": "orbital make-up of the electronic states", "method": {"name": "r²SCAN, with Löwdin's projections of the states", "program": "our DFT code", "known_error": "In our tests on 61 crystals, our DFT code and VASP agreed within 0.05 eV on a centre and 1 point on a share nine times in ten, but another choice of orbitals often changes a share by 10 to 60% of itself, and typically moves a centre by 0.1 eV, or by 0.3 for an early metal's d and 0.7 for a metal's p."}, "notes": ["Our DFT code projects the states on free atoms' orbitals, made orthogonal by Löwdin's method, and our own script averages over energy, so counts and shares are approximate.", "A shell's centre is the mean energy of the middle 80% of its filled states, over all its element's atoms, and its marks are the means around their 10% and 90% points. Its count includes its share of the bonds, so a formally empty shell has one too.", "Energies are from the valence-band top, and states are counted down to −17 eV. A shell may have gaps between its marks, so its centre is a mean and needn't be a level. Weight in a distant band can pull a mark far out, and the centre too.", "The shares of the highest filled and the lowest empty state are means over any states that are degenerate with them. Those within 0.3 eV can differ, since a flatter band nearby can outweigh that state.", "The remaining notes are on the crystal's structure and ground state.", "The gap in r²SCAN is typically 20 to 30% too narrow, by our tests."], "caution": "Some of these results are doubtful; see the notes after them.", "structure": {"cell": {"a": 7.98, "b": 6.744, "c": 6.345}, "sites": [["Li", "2a", 0, 0.16, 0], ["Mg", "4b", 0.2475, 0.3267, 0.4965], ["Al", "2a", 0, 0.8269, 0.4952], ["S", "2a", 0, 0.143, 0.6131], ["S", "2a", 0, 0.8237, 0.1392], ["S", "4b", 0.2354, 0.6744, 0.6094]], "relaxed_in": "r²SCAN", "starting_structure": "a calculated one from the Alexandria database"}, "values": {"filled_shells": {"Al 3p": {"electrons_per_atom": 1.6, "centre_eV": null, "lower_mark_eV": null, "upper_mark_eV": -1.5}, "S 3p": {"electrons_per_atom": 5.2, "centre_eV": -1.38, "lower_mark_eV": -3.2, "upper_mark_eV": -0.3}}, "shares_within_0.3_eV_of_the_valence_band_top_percent": {"S 3p": 97, "the rest": 2}, "shares_within_0.3_eV_of_the_conduction_band_bottom_percent": {"S 3p": 6, "Al 3p": 1, "the rest": 93}, "shares_of_the_highest_filled_state_percent": {"S 3p": 98, "the rest": 2}, "shares_of_the_lowest_empty_state_percent": {"S 3p": 3, "the rest": 97}}, "ground_state": {"method": "r²SCAN", "program": "our DFT code", "energy_above_hull_meV_per_atom": 11, "magnetic_order": "none"}, "notes_on_the_results": {"notes": ["Part of Al 3p lies far down, among the s bands, which pull its lower mark down to −11.3 eV, and can pull its centre too, which comes out at −5.72 eV, so neither is given as a value.", "The rest of the states lies in shells that aren't named, such as most elements' outer s, or in no orbital, as between the atoms. At the conduction-band bottom it is so large that the named shells are a poor description. Most metals' empty p shells aren't projected on, so their neighbours' counts and shares take in part of that weight."]}, "run_times": {"this_property": ["Our DFT code, r²SCAN single point with density of states (16 atoms, 4×4×4 k-mesh, 567-point k-mesh for the density of states): 39 s on 16 vCPUs (Intel Xeon)."]}}